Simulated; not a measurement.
{"formula": "Ag2HgGeTeS3", "space_group": "Cm", "property": "surface energy and band edges", "of": {"face": "(1 1 0)", "terminations": ["half a plane of Hg, with Te at 0.67 Å beneath it as cut", "half a plane of Hg, with S at 0.97 Å beneath it as cut"]}, "method": {"name": "r²SCAN+rVV10 on a slab, with HSE06 for the band edges that are marked so", "program": "dft", "known_error": "In our tests on ten faces, ionisation energies were on average 0.4 eV off in HSE06 and 0.8 in r²SCAN, and up to 1.1 and 1.7 too low (MgO), and seven faces' affinities 0.3 and 0.4 eV off on average, and up to 0.9 and 1.2; the surface energy is untested."}, "notes": ["The cut leaves half of one plane on each side, and a face that ends in a whole plane can have very different values.", "The cut breaks 4.0 Hg–S (2.63 Å), 2.7 Ag–S (2.50 Å), 2.7 Ag–Te (2.85 Å) and 1.3 Hg–Te (2.73 Å) bonds per nm², for the two new faces together.", "The slab's two sides differ, so its energy and stress are their means, and any pair of numbers is in the order of the terminations.", "The slab is bare and stoichiometric. A learned potential (PET-OMat) chose its cut and starting positions, from which r²SCAN+rVV10 relaxed it, with its middle held. A reconstruction may have been missed.", "The values leave out spin–orbit coupling.", "The remaining notes are on the crystal's structure and ground state.", "r²SCAN+rVV10 puts Cu's and Ag's filled d levels too high, so such a compound's gap is typically 0.6 to 1.1 eV too narrow, and can close."], "caution": "Some of these results are doubtful; see the notes after them.", "values": {"mean_surface_energy_J_per_m2": 0.41, "ionisation_energy_eV": [5.04, 5.31], "electron_affinity_eV": [4.8, 5.07], "ionisation_energy_hse06_eV": [5.38, 5.64], "electron_affinity_hse06_eV": [4.58, 4.84], "mean_tensile_surface_stress_averaged_over_directions_N_per_m": 0.2, "outer_atoms_move_out_from_slab_middle_A": [{"Hg": -1.01}, {"Hg": -1.23}]}, "structure": {"cell": {"a": 8.299, "b": 7.956, "c": 7.139, "beta": 124.1}, "sites": [["Ag", "4b", 0, 0.1998, 0], ["Hg", "2a", 0.4423, 0, 0.477], ["Ge", "2a", 0.9406, 0, 0.4612], ["Te", "2a", 0.3139, 0, 0.7557], ["S", "2a", 0.8216, 0, 0.6726], ["S", "4b", 0.3535, 0.2756, 0.2332]], "relaxed_in": "r²SCAN+rVV10", "starting_structure": "a calculated one from the Open Quantum Materials Database", "slab": {"atoms": 64, "thickness_A": 20.8, "surface_cell": {"a": 7.14, "b": 10.8, "gamma": 103.3}}}, "ground_state": {"method": "r²SCAN+rVV10", "program": "dft", "energy_above_hull_meV_per_atom": 41, "magnetic_order": "none"}, "notes_on_the_results": {"notes": ["Relaxing moves Hg atoms by up to 1.4 Å, so the values are of a face that has rearranged, and may no longer end as it was cut."]}, "run_times": {"this_property": ["The learned potential PET-OMat, first guess at the structure, which DFT may not use (8 atoms): 7 s on 4 vCPUs (AMD EPYC).", "The learned potential PET-OMat, screening and relaxations of candidate slabs, 4 runs (at most 128 atoms): from 34 s (1 face) to 3.5 min (13 faces) on 16 vCPUs, summing to 6.8 min.", "r²SCAN+rVV10 single point, 4 runs: from 19 s (8 atoms, 150 k-points) to 5.8 min (32 atoms, 25 k-points, cell with vacuum) on 4 vCPUs, summing to 8.0 min.", "r²SCAN+rVV10 single point, 6 runs: from 42 s (8 atoms, 1,100 k-points) to 3.8 min (64 atoms, 40 k-points, cell with vacuum) on 16 vCPUs (AMD EPYC), summing to 12 min.", "r²SCAN+rVV10 single point (48 atoms, 12 k-points, cell with vacuum): 4 s on one H100 GPU.", "r²SCAN+rVV10 relaxation in a fixed cell, 2 runs (12 k-points, cell with vacuum, 9 steps): 8 s (48 atoms) and 10 s (64 atoms) on one H100 GPU.", "r²SCAN+rVV10 single point with band energies (64 atoms, 12 k-points, bands at 17 k-points, cell with vacuum): 3.3 min on 16 vCPUs (AMD EPYC).", "r²SCAN+rVV10 single point with band energies (8 atoms, 100 k-points, bands at 1 k-point): 16 s on 4 vCPUs (Intel Xeon).", "HSE06 single point with band energies, 2 runs (8 atoms, 75 k-points): 25 s (bands at 4 k-points) and 28 s (bands at 5 k-points) on 16 vCPUs (AMD EPYC).", "HSE06 single point (8 atoms, 75 k-points): 41 s on 16 vCPUs (AMD EPYC).", "r²SCAN+rVV10 single point with band energies (8 atoms, 75 k-points, bands at 1 k-point): 11 s on 4 vCPUs (AMD EPYC).", "r²SCAN+rVV10 single point with band energies (40 atoms, 16 k-points, bands at 20 k-points, cell with vacuum): 60 s on 16 vCPUs (AMD EPYC).", "r²SCAN+rVV10 single point, 8 runs: from 17 s (24 atoms, 16 k-points, cell with vacuum) to 4.1 min (64 atoms, 40 k-points, cell with vacuum) on 16 vCPUs (AMD EPYC), summing to 9.6 min.", "HSE06 single point (48 atoms, 6 k-points, cell with vacuum): 3.9 min on 16 vCPUs (AMD EPYC).", "r²SCAN+rVV10 relaxation in a fixed cell, 3 runs (cell with vacuum): from 53 s (24 atoms, 16 k-points, 8 steps) to 96 s (48 atoms, 8 k-points, 9 steps) on 16 vCPUs (AMD EPYC), summing to 3.8 min.", "Together these used 12 vCPU-hours and 22 s of an H100.", "These runs were for 4 cuts of its faces together."]}}